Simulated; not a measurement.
{"formula": "Mg3In", "space_group": "Pmmm", "property": "relaxed structure and formation energy", "method": {"name": "r²SCAN", "program": "dft", "known_error": "On alloys and other crystals with few anions or none in our tests, it missed measured formation enthalpies by 0.05 eV per atom and volumes by 1.5% on average. Its competing phases and elements may have used any of our builds. Put on one zero, their energies agreed within 0.13 meV per atom in nine of ten, but about one magnetic run in fifty ended in another state."}, "notes": ["A learned potential took the relaxation's first steps, and DFT finished it. No distortion of lower symmetry was looked for, except any that an order of spins or orbitals brings, so the crystal may be unstable against one.", "The hull is built from a list of measured and predicted phases of these elements, in the same method. Most of those were relaxed by a learned potential and then loosely by DFT, which in a few left the potential's cell as it was.", "The states at the Fermi level are averaged over about 0.1 eV.", "A label such as Mg1 counts that element's sites, in the structure's order.", "The formation energy is relative to hcp Mg and tetragonal In."], "values": {"formation_energy_eV_per_atom": -0.081, "energy_above_hull_meV_per_atom": 31, "cohesive_energy_eV_per_atom": 1.96, "band_gap_eV": 0.0, "states_at_fermi_level_per_eV_per_atom": 0.35, "unenhanced_sommerfeld_coefficient_mJ_per_K2_per_mol_of_atoms": 0.82, "density_g_per_cm3": 3.45, "volume_Å3_per_atom": 22.58, "magnetic_order": "none", "dimensions_of_bonding": 3, "is_polar": false, "nearest_neighbours_Å": {"Mg–In": 3.13, "Mg–Mg": 3.13}, "neighbours": {"Mg1": "2 In at 3.13 Å and 10 Mg (8 at 3.16 and 2 at 3.26 Å) [cuboctahedron]", "Mg2": "8 Mg at 3.13 to 3.26 Å and 4 In at 3.16 Å [cuboctahedron]", "In": "10 Mg (2 at 3.13 and 8 at 3.16 Å) and 2 In at 3.26 Å [cuboctahedron]"}, "lowest_mixture_of_other_formulas": [{"formula": "Mg5In2", "space_group": "Ibam", "share_of_atoms": 0.875, "formation_energy_eV_per_atom": -0.119, "structure_is_from": "the Materials Project"}, {"formula": "Mg", "share_of_atoms": 0.125}], "energy_above_that_mixture_meV_per_atom": 23}, "measured": ["Measured on InMg3 (AuCu3 type, Pm-3m): band gap 0 eV (a metal, no gap)."], "structure": {"cell": {"a": 3.258, "b": 4.421, "c": 6.269}, "sites": [["Mg", "1a", 0, 0, 0], ["Mg", "2t", 0.5, 0.5, 0.2507], ["In", "1c", 0, 0, 0.5]], "relaxed_in": "r²SCAN", "before_relaxation": {"source": "a calculated one from the Alexandria database", "space_group": "Pmmm", "cell": {"a": 3.293, "b": 4.41, "c": 6.346}, "sites": [["Mg", "1a", 0, 0, 0], ["Mg", "2t", 0.5, 0.5, 0.2499], ["In", "1c", 0, 0, 0.5]]}}, "notes_on_the_results": {"notes": ["The crystal lies 31 meV per atom above another structure of this formula, one from the Materials Project in space group R-3m. That structure has a formation energy of −0.112 eV per atom and 22.2 Å³ per atom, and is listed with 16 atoms in its primitive cell. On its own mesh of k-points, that structure's gap is zero in r²SCAN. The Materials Project or the COD lists a sample in that space group.", "No moments survive from a start with parallel spins."]}, "run_times": {"relaxation_and_ground_state": ["The learned potential PET-MAD, first guess at the structure, which DFT may not use (4 atoms): 17 s on 4 vCPUs (Intel Xeon).", "r²SCAN single point, 3 runs (4 atoms): from 6 s (360 k-points, light settings) to 10 s (360 k-points, spin-polarised, light settings) on 4 vCPUs (Intel Xeon), summing to 23 s.", "r²SCAN relaxation (4 atoms, 384 k-points, 7 steps): 13 s on 4 vCPUs (Intel Xeon).", "r²SCAN relaxation (4 atoms, 2,310 k-points, 5 steps): 18 s on 16 vCPUs (Intel Xeon).", "r²SCAN single point with band energies (4 atoms, 490 k-points, bands at 408 k-points): 23 s on 4 vCPUs (Intel Xeon).", "Together these used 9.9 vCPU-minutes."]}}